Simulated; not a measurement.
{"formula": "Rb2LiAlAs2", "space_group": "Ibam", "property": "spin–orbit splittings at the band edges", "method": {"name": "r²SCAN with spin–orbit coupling", "program": "dft", "known_error": "In our tests on 11 semiconductors with no atom heavier than tellurium, r²SCAN's split-off energies were typically 5% under the measured ones (in Carrier and Wei, arXiv:cond-mat/0403409), while its gaps are usually too narrow, and its spin splittings have had only one test against measurement (Sakano et al., arXiv:1205.3005)."}, "notes": ["The bands, and so the gap, were made self-consistent with spin–orbit coupling, with no atom moved.", "The crystal has an inversion, which with time reversal keeps every level twofold, so no band's spins are split.", "Coordinates of k are in the reciprocal axes of the conventional cell.", "The remaining notes are on the crystal's structure and ground state.", "The gap in r²SCAN+rVV10 is typically 20 to 30% too narrow, by our tests."], "values": {"r²SCAN_gap_without_the_coupling_eV": 1.91, "r²SCAN_gap_with_the_coupling_eV": 1.91, "valence_top_at": "near k = (0.42, 0, 0)", "conduction_bottom_at": "Γ", "valence_spin_splitting_meV": 0, "valence_spin_splitting_coefficient_α_eV_Å": 0, "conduction_spin_splitting_meV": 0, "conduction_spin_splitting_coefficient_α_eV_Å": 0}, "structure": {"cell": {"a": 6.391, "b": 15.625, "c": 6.325}, "sites": [["Rb", "8j", 0.2265, 0.1746, 0], ["Li", "4a", 0, 0, 0.25], ["Al", "4b", 0.5, 0, 0.25], ["As", "8j", 0.2222, 0.4135, 0]], "relaxed_in": "r²SCAN+rVV10", "starting_structure": "a calculated one, made by putting other elements into a structure from the Materials Project or the Crystallography Open Database and relaxing it with the learned potential PET-OMat"}, "ground_state": {"method": "r²SCAN+rVV10", "program": "dft", "energy_above_hull_meV_per_atom": 0, "magnetic_order": "none"}, "notes_on_the_results": {"notes": ["Without the coupling, neither edge is a threefold level that lies clear of the other bands, so no split-off energy is given."]}, "run_times": {"this_property": ["r²SCAN single point, 2 runs (12 atoms): 9 s (32 k-points) and 14 s (120 k-points) on 4 vCPUs (Intel Xeon).", "r²SCAN single point with band energies, 2 runs (12 atoms, 32 k-points): 6 s (bands at 11 k-points) and 18 s (bands at 48 k-points) on 4 vCPUs.", "r²SCAN+SOC single point with band energies (12 atoms, 32 k-points, with a search for the band edges over many further k-points): 8 s on 16 vCPUs (AMD EPYC).", "Together these used 5.3 vCPU-minutes."]}}